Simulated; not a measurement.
{"material": "amorphous Y₀.₆Zr₀.₄O₁.₇ on Si", "family": "amorphous insulators on silicon, germanium and other cubic channels", "design": {"channel": "Si", "host": "Y", "guest": "Zr", "share": 0.4, "nitrogen": 0}, "what": "band alignment of amorphous Y₀.₆Zr₀.₄O₁.₇ and Si(001), as the mean of 10 stacks", "method": "A stack is periodic, with two abrupt interfaces on Si(001), and has no native oxide, interlayer, hydrogen or fixed charge. The insulator has just enough extra anions to take the electrons of the faces' cut bonds. The insulator was melted and quenched between the faces by the learned potential PET-MAD, with every mass set to 25 u, under restraints that keep the channel whole, its back bonds free of anions, the anions apart and the film unpolarised. Then r²SCAN relaxed it for up to about eight steps at one k-point, with the channel's inner planes held, and lined up the two sides by the potentials at their atoms. The insulator's edges are medians over 6 cells of the glass alone, which PET-MAD quenched and r²SCAN relaxed. They are from PBE0 with 1/ε∞ of exact exchange, in one snapshot of PET-MAD's zero-point and 300 K vibrations. The channel's edges are HSE06's at r²SCAN's lattice, with the valence edge raised as spin–orbit coupling raises r²SCAN's. The code is our DFT code, but for the channel's lattice and spin–orbit shift and the glass's ε∞, which are VASP's. The optical permittivity is from r²SCAN in VASP.", "check_against_measurements": {"summary": "This method failed its check, against internal photoemission from one group on 12 channels and photoemission from seven groups on silicon. Between channels, a change in the insulator's conduction edge over the channel's valence edge was 0.68 eV off (root mean square), where 0.5 was allowed and predicting no change gives 0.70. A change of insulator was 0.69 eV off for electrons, against 0.64, and 0.87 for holes, against 0.92. Without silica, both were about twice as far off as predicting no change. Against internal photoemission, the conduction edges of insulators other than silica lay 0.5 eV too low on silicon, on average, and 0.5 eV too high on germanium. Barriers for holes were 0.7 eV too high on average, and Al₂O₃'s and HfO₂'s on silicon 0.9 to 2.3 eV too high. Nine of the alloy channels weren't compared, SiGe among them. The channel's gap, which the barrier for electrons subtracts, is unchecked, as are the density, the permittivity and the bonds.", "properties": {}}, "caveats": ["The potential feels no long-range field, and it sets where the ions near the interface end up, and so the interface's dipole. Melting eight pairs again in r²SCAN moved their mean barriers by up to 0.7 eV, and the standard errors leave that out.", "A stack has a gap if r²SCAN gives it over 0.3 eV at its one k-point. The others are averaged in, and the mean is unsound if they are the majority.", "By our own rule, a cell is partly crystallised if its cations' strongest Bragg peak is over half a perfect crystal's. Glassy ones have 0.15 to 0.4 of it, and some lie between.", "The hybrid's gaps of these glasses can miss those of real films by about 2 eV either way. Silica's is 9.9 eV against a measured 8.9 (Afanas'ev and Stesmans, 2000)."], "against_photoemission": "This very pair wasn't compared. In the check's Y₂O₃ on Si, the insulator's conduction edge over the channel's valence edge is 0.13 eV below the median of 2 series of measurements (whose values span 0.4 eV), and the barrier for holes is 0.14 eV below the median of 2 series of measurements (whose values span 0.8 eV). This design may miss by another amount.", "percent_of_stacks_with_a_gap": 90.0, "channel_gap_ev": 1.117, "values": {"electron_barrier_ev": 1.809, "hole_barrier_ev": 2.905, "insulator_gap_ev": 5.831, "density_g_cm3": 5.171, "optical_permittivity": 4.077}, "standard_errors_of_sampling": {"electron_barrier_ev": 0.132, "hole_barrier_ev": 0.117, "insulator_gap_ev": 0.08, "density_g_cm3": 0.04, "optical_permittivity": 0.047}, "standard_deviation_between_stacks_ev": 0.354, "with_the_glass_edges_from": {"r2scan": {"electron_barrier_ev": 1.222, "hole_barrier_ev": 1.95}, "hse06": {"electron_barrier_ev": 1.548, "hole_barrier_ev": 2.681}, "dielectric_dependent_pbe0_at_rest": {"electron_barrier_ev": 1.913, "hole_barrier_ev": 3.04}}, "partly_crystallised_but_counted_with_the_rest": {"stacks": "1 of 10", "cells_of_the_glass": "0 of 6"}, "definitions": "The barrier for holes is the channel's valence edge less the insulator's, and that for electrons is the insulator's conduction edge less the channel's. By our own rule, the glass's valence edge passes over one filled level for every 20 anions, which in oxides usually puts it 0.2 to 0.7 eV under the highest, and with nitrogen can put it further. Its conduction edge passes over up to as many empty levels that are spread over fewer than ten atoms.", "run_times": ["r²SCAN and HSE06 on the channel's crystal in our DFT code (8 atoms): 26 s on 16 vCPUs (Intel Xeon).", "melt, quench and vibrations of the glass with PET-MAD, 6 runs (100 atoms): 1,414 to 1,990 s each on 4 vCPUs (AMD EPYC).", "r²SCAN relaxation of the glass in our DFT code, 6 runs (100 atoms): 198 to 527 s each on 16 vCPUs (AMD EPYC, Intel Xeon).", "levels of the glass in our DFT code, once with HSE06 and twice with dielectric-dependent PBE0, 6 runs (100 atoms): 188 to 588 s each on 16 vCPUs (AMD EPYC, Intel Xeon).", "melt and quench of the insulator on the channel with PET-MAD, 10 runs (212 atoms): 784 to 1,228 s each on 16 vCPUs (AMD EPYC, Intel Xeon).", "r²SCAN relaxation of the stack in our DFT code, 10 runs (212 atoms): 115 to 446 s each on 16 vCPUs (AMD EPYC, Intel Xeon)."]}